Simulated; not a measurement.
{"formula": "Y5RuRh2", "space_group": "Pbam", "property": "plasma frequency and Fermi velocity", "method": {"name": "r²SCAN", "program": "The DFT code and BoltzTraP2 26.3.1", "known_error": "In our tests on 28 metals, its plasma frequencies missed the measured ones by 13% in the median and were mostly too high, most of all in the magnets Fe and FeSn, at 1.7 and 2.6 times the measured."}, "notes": ["BoltzTraP2 interpolated the bands from 675 irreducible k-points. The sums over the Fermi surface are at 300 K, without spin–orbit coupling. The plasma frequency is Drude's, unscreened. All electrons are taken to have one mean free path λ, which isn't calculated. Correlations that make electrons heavier are left out."], "structure": {"cell": {"a": 7.603, "b": 11.906, "c": 4.216}, "sites": [["Y", "2a", 0, 0, 0], ["Y", "4g", 0.1651, 0.2981, 0], ["Y", "4h", 0.1759, 0.5895, 0.5], ["Ru", "2c", 0, 0.5, 0], ["Rh", "4h", 0.0353, 0.8314, 0.5]], "relaxed_in": "r²SCAN", "starting_structure": "a calculated one from the Alexandria database"}, "values": {"plasma_frequency_eV": 2.27, "rms_fermi_velocity_1e5_m_per_s": 2.8, "resistivity_times_mean_free_path_1e-16_ohm_m2": 28.8, "lowest_plasma_frequency_eV": 2.2, "highest_plasma_frequency_eV": 2.35, "resistivity_times_mean_free_path_along_best_axis_1e-16_ohm_m2": 27.9, "resistivity_times_mean_free_path_along_worst_axis_1e-16_ohm_m2": 30.6}, "ground_state": {"method": "r²SCAN", "program": "dft", "energy_above_hull_meV_per_atom": 50, "magnetic_order": "none"}, "notes_on_the_results": {"notes": ["The plasma frequency is 2.35 eV along b, 2.26 along c and 2.20 along a, with a root mean square of 2.27. On their own k-mesh, these sums have 0.60 states per eV and atom at the Fermi level.", "The resistivity times λ is 27.9 × 10⁻¹⁶ Ω m² along b, 28.0 along a and 30.6 along c, with a harmonic mean of 28.8."]}, "run_times": {"this_property": ["r²SCAN single point with band energies, 7 runs (16 atoms, 120 k-points): from 14 s (bands at 46 k-points) to 78 s (bands at 320 k-points) on 16 vCPUs (Intel Xeon), summing to 5.5 min.", "BoltzTraP2, band interpolation and Boltzmann transport, 4 runs (16 atoms, 9 bands): from 2 s (265 irreducible k-points) to 4 s (675 irreducible k-points) on 4 vCPUs (AMD EPYC), summing to 12 s.", "Together these used 89 vCPU-minutes."]}}